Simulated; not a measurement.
{"series": "Crystals in P6/mmm with 2 Au and 1 X in the primitive cell: Hall coefficients", "what_changes": "the element X, and at times its site or the structure's type", "about": "These values are gathered from the members' own records, and the series may have further members that aren't given here. A pair of members is compared in the methods that have both. The methods disagree on it if two put it in opposite orders, each by more than any stated margin, and it's otherwise too close to tell if one is within that margin. Signs are counted likewise. A percentage is null where the mean size is within the margin. Agreement between methods doesn't show that they're right.", "quantities": [{"quantity": "the mean weak-field Hall coefficient at 295 K, for equal mean free paths, in 1e-10 m³/C", "methods_and_checks": ["Plane-wave PAW DFT, on perfect crystals at zero pressure, some of which may really be disordered, or stable only at another pressure or temperature. The main method is r²SCAN. Every method takes the main one's 0 K lattice. The transport is semiclassical, and the scattering isn't calculated: all states are assumed to have equal paths. The mean is a third of the Hall tensor's trace, and is negative for electrons. Our Hall coefficients missed their lab check, which was fixed beforehand for equal paths. In 15 nonmagnetic compounds at room temperature, two of them silicides and none an aluminide, the main method's differed from the measured ones by a median 59%, with one sign wrong, and 5 of 14 elements' signs were wrong too. For equal times the compounds' differed by 57%, with no sign wrong. With the phonons' own scattering they differed by 39%, with no sign wrong, in the 14 that gave a value. Most of the measurements are of films or were read off figures, and three doubtful ones were left out. Other studies of three of our worst misses, which we looked for only afterwards, differ from those used by up to tenfold and lie nearer to ours, so these figures may overstate our errors up to twofold."], "members": [{"member": "NbAu2 (P6/mmm)", "note": "Its lattice has imaginary harmonic phonons at 295 K in r²SCAN, of up to 3.7i meV. Whether the real crystal keeps this structure wasn't calculated. For a field along at least one axis, the Hall coefficient's sign depends on the scattering. In r²SCAN its ρλ differs 3.2-fold between directions, so a polycrystal's Hall coefficient can lie far from this mean.", "r²SCAN": 4.32, "PBEsol": 3.52, "LAK": 4.51, "HSE06": 7.05, "r²SCAN with spin–orbit coupling": 3.1}, {"member": "BaAu2 (P6/mmm)", "r²SCAN": -7.47, "PBEsol": -7.29, "LAK": -7.83, "HSE06": -7.16, "r²SCAN with spin–orbit coupling": -8.52}, {"member": "LaAu2 (P6/mmm)", "note": "Its lattice has imaginary harmonic phonons at 295 K in PBEsol, of up to 3.2i meV. Whether the real crystal keeps this structure wasn't calculated. In PBEsol the program warned that its phonons hadn't converged with their meshes. In r²SCAN its bands' parts of the mean Hall coefficient for equal paths nearly cancel, so unequal scattering could change even its sign.", "r²SCAN": 0.876, "PBEsol": 0.858, "LAK": 0.754, "HSE06": 0.745, "r²SCAN with spin–orbit coupling": 1.35}], "agreement": {"margin": 0.05, "all methods": {"on_each_member's_sign": {"agree": 3, "disagree": 0}, "on_each_pair's_order": {"agree": 3, "disagree": 0}}, "PBEsol against r²SCAN": {"on_each_member's_sign": {"agree": 3, "disagree": 0}, "on_each_pair's_order": {"agree": 3, "disagree": 0}, "mean_difference": -0.213, "mean_absolute_difference_as_percent_of_the_mean_size": 7.9, "mean_absolute_difference_in_changes_between_members_as_percent_of_their_mean_size": 8.3}, "LAK against r²SCAN": {"on_each_member's_sign": {"agree": 3, "disagree": 0}, "on_each_pair's_order": {"agree": 3, "disagree": 0}, "mean_difference": -0.0973, "mean_absolute_difference_as_percent_of_the_mean_size": 5.3, "mean_absolute_difference_in_changes_between_members_as_percent_of_their_mean_size": 4.7}, "HSE06 against r²SCAN": {"on_each_member's_sign": {"agree": 3, "disagree": 0}, "on_each_pair's_order": {"agree": 3, "disagree": 0}, "mean_difference": 0.97, "mean_absolute_difference_as_percent_of_the_mean_size": 25.0, "mean_absolute_difference_in_changes_between_members_as_percent_of_their_mean_size": 24.3}, "r²SCAN with spin–orbit coupling against r²SCAN": {"on_each_member's_sign": {"agree": 3, "disagree": 0}, "on_each_pair's_order": {"agree": 3, "disagree": 0}, "mean_difference": -0.599, "mean_absolute_difference_as_percent_of_the_mean_size": 21.7, "mean_absolute_difference_in_changes_between_members_as_percent_of_their_mean_size": 14.4}}}, {"quantity": "the mean weak-field Hall coefficient at 295 K, for equal relaxation times, in 1e-10 m³/C", "methods_and_checks": ["Plane-wave PAW DFT, on perfect crystals at zero pressure, some of which may really be disordered, or stable only at another pressure or temperature. The main method is r²SCAN. Every method takes the main one's 0 K lattice. The transport is semiclassical, and the scattering isn't calculated: all states are assumed to have equal times. The mean is a third of the Hall tensor's trace, and is negative for electrons. Our Hall coefficients missed their lab check, which was fixed beforehand for equal paths. In 15 nonmagnetic compounds at room temperature, two of them silicides and none an aluminide, the main method's differed from the measured ones by a median 59%, with one sign wrong, and 5 of 14 elements' signs were wrong too. For equal times the compounds' differed by 57%, with no sign wrong. With the phonons' own scattering they differed by 39%, with no sign wrong, in the 14 that gave a value. Most of the measurements are of films or were read off figures, and three doubtful ones were left out. Other studies of three of our worst misses, which we looked for only afterwards, differ from those used by up to tenfold and lie nearer to ours, so these figures may overstate our errors up to twofold."], "members": [{"member": "NbAu2 (P6/mmm)", "note": "Its lattice has imaginary harmonic phonons at 295 K in r²SCAN, of up to 3.7i meV. Whether the real crystal keeps this structure wasn't calculated. For a field along at least one axis, the Hall coefficient's sign depends on the scattering. In r²SCAN its ρλ differs 3.2-fold between directions, so a polycrystal's Hall coefficient can lie far from this mean.", "r²SCAN": 6.41, "PBEsol": 5.69, "LAK": 6.6, "HSE06": 9.23, "r²SCAN with spin–orbit coupling": 5.02}, {"member": "BaAu2 (P6/mmm)", "r²SCAN": -3.91, "PBEsol": -4.23, "LAK": -3.81, "HSE06": -3.84, "r²SCAN with spin–orbit coupling": -4.02}, {"member": "LaAu2 (P6/mmm)", "note": "Its lattice has imaginary harmonic phonons at 295 K in PBEsol, of up to 3.2i meV. Whether the real crystal keeps this structure wasn't calculated. In PBEsol the program warned that its phonons hadn't converged with their meshes. In r²SCAN its bands' parts of the mean Hall coefficient for equal paths nearly cancel, so unequal scattering could change even its sign.", "r²SCAN": 0.394, "PBEsol": 0.25, "LAK": 0.493, "HSE06": 0.199, "r²SCAN with spin–orbit coupling": 2.23}], "agreement": {"margin": 0.05, "all methods": {"on_each_member's_sign": {"agree": 3, "disagree": 0}, "on_each_pair's_order": {"agree": 3, "disagree": 0}}, "PBEsol against r²SCAN": {"on_each_member's_sign": {"agree": 3, "disagree": 0}, "on_each_pair's_order": {"agree": 3, "disagree": 0}, "mean_difference": -0.395, "mean_absolute_difference_as_percent_of_the_mean_size": 11.1, "mean_absolute_difference_in_changes_between_members_as_percent_of_their_mean_size": 5.6}, "LAK against r²SCAN": {"on_each_member's_sign": {"agree": 3, "disagree": 0}, "on_each_pair's_order": {"agree": 3, "disagree": 0}, "mean_difference": 0.13, "mean_absolute_difference_as_percent_of_the_mean_size": 3.6, "mean_absolute_difference_in_changes_between_members_as_percent_of_their_mean_size": 0.9}, "HSE06 against r²SCAN": {"on_each_member's_sign": {"agree": 3, "disagree": 0}, "on_each_pair's_order": {"agree": 3, "disagree": 0}, "mean_difference": 0.898, "mean_absolute_difference_as_percent_of_the_mean_size": 28.8, "mean_absolute_difference_in_changes_between_members_as_percent_of_their_mean_size": 29.2}, "r²SCAN with spin–orbit coupling against r²SCAN": {"on_each_member's_sign": {"agree": 3, "disagree": 0}, "on_each_pair's_order": {"agree": 3, "disagree": 0}, "mean_difference": 0.112, "mean_absolute_difference_as_percent_of_the_mean_size": 31.1, "mean_absolute_difference_in_changes_between_members_as_percent_of_their_mean_size": 31.3}}}, {"quantity": "the mean weak-field Hall coefficient at 295 K, for the phonons' own scattering, in 1e-10 m³/C", "methods_and_checks": ["Plane-wave PAW DFT, on perfect crystals at zero pressure, some of which may really be disordered, or stable only at another pressure or temperature. The main method is r²SCAN. The linearised Boltzmann equation was solved at 295 K, at each functional's own 0 K lattice and without spin–orbit coupling, with harmonic phonons and their couplings from density-functional perturbation theory. It leaves out thermal expansion, anharmonicity, defects and all other scattering. The mean is a third of the Hall tensor's trace, and is negative for electrons. Our Hall coefficients missed their lab check, which was fixed beforehand for equal paths. In 15 nonmagnetic compounds at room temperature, two of them silicides and none an aluminide, the main method's differed from the measured ones by a median 59%, with one sign wrong, and 5 of 14 elements' signs were wrong too. For equal times the compounds' differed by 57%, with no sign wrong. With the phonons' own scattering they differed by 39%, with no sign wrong, in the 14 that gave a value. Most of the measurements are of films or were read off figures, and three doubtful ones were left out. Other studies of three of our worst misses, which we looked for only afterwards, differ from those used by up to tenfold and lie nearer to ours, so these figures may overstate our errors up to twofold."], "members": [{"member": "NbAu2 (P6/mmm)", "note": "Its lattice has imaginary harmonic phonons at 295 K in r²SCAN, of up to 3.7i meV. Whether the real crystal keeps this structure wasn't calculated. In r²SCAN its ρλ differs 3.2-fold between directions, so a polycrystal's Hall coefficient can lie far from this mean. In PBEsol the program warned that its phonons hadn't converged with their meshes. There's no value in r²SCAN.", "PBEsol": 5.91, "RPBE": 7.04}, {"member": "BaAu2 (P6/mmm)", "r²SCAN": -7.87, "PBEsol": -6.96, "RPBE": -8.81}, {"member": "LaAu2 (P6/mmm)", "note": "Its lattice has imaginary harmonic phonons at 295 K in PBEsol, of up to 3.2i meV. Whether the real crystal keeps this structure wasn't calculated. In PBEsol the program warned that its phonons hadn't converged with their meshes. In r²SCAN and RPBE the program warned that its phonons hadn't converged with their meshes. There's no value in PBEsol.", "r²SCAN": 0.269, "RPBE": 0.322}], "agreement": {"margin": 0.05, "all methods": {"on_each_member's_sign": {"agree": 3, "disagree": 0}, "on_each_pair's_order": {"agree": 2, "disagree": 0}}, "PBEsol against RPBE": {"on_each_member's_sign": {"agree": 2, "disagree": 0}, "on_each_pair's_order": {"agree": 1, "disagree": 0}, "mean_difference": 0.36, "mean_absolute_difference_as_percent_of_the_mean_size": 18.8, "mean_absolute_difference_in_changes_between_members_as_percent_of_their_mean_size": 18.8}, "r²SCAN against RPBE": {"on_each_member's_sign": {"agree": 2, "disagree": 0}, "on_each_pair's_order": {"agree": 1, "disagree": 0}, "mean_difference": 0.444, "mean_absolute_difference_as_percent_of_the_mean_size": 10.9, "mean_absolute_difference_in_changes_between_members_as_percent_of_their_mean_size": 10.9}}}, {"quantity": "the transverse magnetoresistance at 295 K, in 10 T and for a path of 10 nm, in %", "methods_and_checks": ["Plane-wave PAW DFT, on perfect crystals at zero pressure, some of which may really be disordered, or stable only at another pressure or temperature. The main method is r²SCAN. Every method takes the main one's 0 K lattice. The transport is semiclassical, and the scattering isn't calculated: all states are assumed to have equal paths. It's a mean over three axes at right angles, and has no lab check."], "members": [{"member": "NbAu2 (P6/mmm)", "note": "Its lattice has imaginary harmonic phonons at 295 K in r²SCAN, of up to 3.7i meV. Whether the real crystal keeps this structure wasn't calculated.", "r²SCAN": 0.78, "PBEsol": 0.78, "LAK": 0.76, "HSE06": 0.85, "r²SCAN with spin–orbit coupling": 0.62}, {"member": "BaAu2 (P6/mmm)", "r²SCAN": 1.3, "PBEsol": 1.2, "LAK": 1.3, "HSE06": 1.2, "r²SCAN with spin–orbit coupling": 1.2}, {"member": "LaAu2 (P6/mmm)", "note": "Its lattice has imaginary harmonic phonons at 295 K in PBEsol, of up to 3.2i meV. Whether the real crystal keeps this structure wasn't calculated. In PBEsol the program warned that its phonons hadn't converged with their meshes.", "r²SCAN": 1.0, "PBEsol": 1.0, "LAK": 1.1, "HSE06": 1.0, "r²SCAN with spin–orbit coupling": 0.98}], "agreement": {"margin": 0.01, "all methods": {"on_each_member's_sign": {"agree": 3, "disagree": 0}, "on_each_pair's_order": {"agree": 3, "disagree": 0}}, "PBEsol against r²SCAN": {"on_each_member's_sign": {"agree": 3, "disagree": 0}, "on_each_pair's_order": {"agree": 3, "disagree": 0}, "mean_difference": -0.0333, "mean_absolute_difference_as_percent_of_the_mean_size": 3.2, "mean_absolute_difference_in_changes_between_members_as_percent_of_their_mean_size": 19.2}, "LAK against r²SCAN": {"on_each_member's_sign": {"agree": 3, "disagree": 0}, "on_each_pair's_order": {"agree": 3, "disagree": 0}, "mean_difference": 0.0267, "mean_absolute_difference_as_percent_of_the_mean_size": 3.9, "mean_absolute_difference_in_changes_between_members_as_percent_of_their_mean_size": 23.1}, "HSE06 against r²SCAN": {"on_each_member's_sign": {"agree": 3, "disagree": 0}, "on_each_pair's_order": {"agree": 3, "disagree": 0}, "mean_difference": -0.01, "mean_absolute_difference_as_percent_of_the_mean_size": 5.5, "mean_absolute_difference_in_changes_between_members_as_percent_of_their_mean_size": 32.7}, "r²SCAN with spin–orbit coupling against r²SCAN": {"on_each_member's_sign": {"agree": 3, "disagree": 0}, "on_each_pair's_order": {"agree": 3, "disagree": 0}, "mean_difference": -0.0933, "mean_absolute_difference_as_percent_of_the_mean_size": 9.1, "mean_absolute_difference_in_changes_between_members_as_percent_of_their_mean_size": 26.9}}}]}